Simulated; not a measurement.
{"title": "Infrared bands before and after a step. Si₂H₆(g) → Si₂H₅* + H*, at two bonded surface atoms (bare Si and bare Si) on otherwise H-covered Si(110)", "sort": "dissociative adsorption", "process": "epitaxy on Si from the vapour, or its doping, pretreatment or contamination", "equation": "Si₂H₆(g) → Si₂H₅* + H*", "surface": "H-covered Si(110): unreconstructed. Each dangling bond bears H, except at the reacting site. The site is two bonded surface atoms (Si and Si), which are bare. What it costs to uncover a site isn't counted. In the equation, * marks a group on the surface.", "molecules": ["disilane"], "series": [{"series": "dissociative adsorption, as the reaction changes (crystal: Si; face: (110); cover of the other sites: H; at two bonded surface atoms (bare Si and bare Si))", "what_changes": "the reaction", "here": "Si₂H₆(g) → Si₂H₅* + H*"}, {"series": "dissociative adsorption, as the face changes (reaction: Si₂H₆(g) → Si₂H₅* + H*; crystal: Si; cover of the other sites: H)", "what_changes": "the face", "here": "(110), at two bonded surface atoms (bare Si and bare Si)"}, {"series": "dissociative adsorption, as the crystal changes (reaction: Si₂H₆(g) → Si₂H₅* + H*; face: (110); cover of the other sites: H; site: two bonded surface atoms)", "what_changes": "the crystal", "here": "Si, at two bonded surface atoms (bare Si and bare Si)"}, {"series": "dissociative adsorption, as the site changes (reaction: Si₂H₆(g) → Si₂H₅* + H*; crystal: Si; face: (110); cover of the other sites: H)", "what_changes": "the site", "here": "at two bonded surface atoms (bare Si and bare Si)"}, {"series": "dissociative adsorption, as the site's atoms change (reaction: Si₂H₆(g) → Si₂H₅* + H*; crystal: Si; face: (110); cover of the other sites: H; site: two bonded surface atoms)", "what_changes": "the site's atoms", "here": "at two bonded surface atoms (bare Si and bare Si)"}], "method": {"structures": "The slab has 5 atomic layers, and was built at the bulk's r²SCAN+rVV10 lattice constants. Its lowest layer is held, as is the underside's ending of H. The top's reconstruction and cover were chosen, and weren't tested against others. A learned potential (or in a few steps a rule) proposed the step's product, and r²SCAN+rVV10 in our DFT code relaxed it and the surface before the step. Lower forms may exist. The periodic cell is 11.53 by 10.87 Å at 90°, with about 10 Å of vacuum along z. For this record each method relaxed all but the 24 held atoms again, in that same cell, by our quasi-Newton optimiser on VASP's forces, to 0.015 eV/Å unless a doubt says otherwise.", "dft": "Plane-wave PAW DFT in VASP 6.6.1, with a cutoff of 520 eV, a 2×2 mesh of k-points shifted from Γ by 0.5 and 0.5 of a step, Gaussian smearing of 0.02 eV, a dipole correction, and no spin unless a note says so. A value is r²SCAN+rVV10's unless it names another method.", "vibrations": "Each method's force constants are from central differences of its forces, at ±0.03 Å, or ±0.015 Å for an H on C, N, O, F or another H. Only the atoms whose positions are listed move: the added and the reacting groups, some other groups whose bond to H the step stretches, shortens or turns, and some of the atoms that hold them. The others are held in place, and atoms that a translation of the slab relates share their constants.", "bands": "A band gathers nearby modes with one assignment, and gives their summed intensity and their mean wavenumber, weighted by the intensities of r²SCAN+rVV10's modes. Another method's modes, and those with every moving H replaced by D, are matched by overlap, and left out where that is poor. Modes under 300 cm⁻¹ aren't given, nor the slab's own, nor most that are dark because like groups move out of phase. A band's coupling is the kinetic energy that the held neighbours would have as free masses, as a share of its own. It's stated from 4%, where the band is less sure, and the band is left out from 8%, or from 30% for a ligand's own motion. Some that are given still lie among the slab's own phonons, and would mix with them.", "assignments": "Our code makes the assignments, by each bond's share of the potential energy and the bends' kinetic energies. Shares are rough for bends, and for bonds in a ring or a bridge, so a name with a share under half is unsure too. “On” lists a group's bonded neighbours, and a dash says nothing of a bond's order. Symmetric and antisymmetric compare a bridge's bonds to like atoms, and otherwise the like bonds of the atom that is named first. A force constant is the Cartesian one between the bond's two atoms, along the bond, and not a valence one.", "intensities": "An intensity is the usual double-harmonic one, per mole of cells, for only the named directions of the field. The normal one is from the slope of the whole cell's dipole, so it includes the slab's screening, and is that for a field in the vacuum. That slope is found from the forces in fields of ±0.1 V/Å. The in-plane one sums both directions, from PBEsol's Born charges by perturbation theory, with no dipole correction. These are rough on so few k-points, and what their sum misses zero by is taken off the slab's own heavy atoms. ", "anharmonicity": "“With anharmonicity” is an estimate for stretches of H, which takes each bond as a Morse oscillator whose exponent is from DFT's forces at ±0.06 Å, with one exponent for all of a carbon's H. It's rough for hydrogen-bonded groups."}, "known_errors": ["Against 31 measured bands of groups on semiconductors, r²SCAN+rVV10's wavenumbers (with anharmonicity for stretches of H, and otherwise harmonic) are a median 0.6% off, or 12 cm⁻¹, with 12 too high. 30 are within 6%, and the worst is 7% off. Of 23 differences of 20 cm⁻¹ or more between like bands, 23 have the right sign, and their median error is 30%. That passed our marks, which were a median of 2.5%, nine in ten within 6%, four signs in five, and differences to 50%.", "Intensities weren't checked on surfaces. In 21 measured bands of 8 small gases, r²SCAN+rVV10's are a median 18% off, and lie between 0.7 and 1.6 times the measured ones, which are themselves unsure by 10 to 20%.", "The former's intensities of over 10 km/mol changed by a median of under 1% (at most 87%).", "The former's intensities of over 10 km/mol changed by a median 3% (at most 25%).", "Wavenumbers are unscaled, and are for this one structure at rest, with its periodic images moving in phase. Overtones, Fermi resonances, line widths, temperature, other conformers and sites, and coupling to groups that are held are all left out."], "after_the_step": {"moving_atoms": "Si₄H₆", "modes_given": "18 of 30", "bands": [{"assignment": "antisymmetric Si–H stretch of SiH₃ on Si", "at": "Si83", "modes": 1, "harmonic_per_cm": {"r²SCAN+rVV10": 2226, "rev-vdW-DF2": 2155, "PBEsol": 2157}, "with_anharmonicity_per_cm": 2148, "harmonic_with_D_per_cm": 1608, "normal_intensity_km_per_mol": {"r²SCAN+rVV10": 1.8, "rev-vdW-DF2": 1.8, "PBEsol": 0.4}, "bond_Å": {"r²SCAN+rVV10": 1.483, "rev-vdW-DF2": 1.495, "PBEsol": 1.498}, "force_constant_eV_per_Å2": 16.8}, {"assignment": "Si–H stretch of SiH₃ on Si", "at": "Si83", "modes": 2, "harmonic_per_cm": {"r²SCAN+rVV10": 2206, "rev-vdW-DF2": 2137, "PBEsol": 2134}, "range_per_cm": [2192, 2214], "by_field_per_cm": {"normal": 2195, "in_plane": 2212}, "with_anharmonicity_per_cm": 2129, "harmonic_with_D_per_cm": 1583, "bond_Å": {"r²SCAN+rVV10": 1.486, "rev-vdW-DF2": 1.497, "PBEsol": 1.501}, "force_constant_eV_per_Å2": 16.6}, {"assignment": "Si–H stretch of SiH₂ on two Si", "at": "Si84", "modes": 2, "harmonic_per_cm": {"r²SCAN+rVV10": 2169, "rev-vdW-DF2": 2097, "PBEsol": 2100}, "range_per_cm": [2156, 2179], "by_field_per_cm": {"normal": 2159, "in_plane": 2170}, "with_anharmonicity_per_cm": 2092, "harmonic_with_D_per_cm": 1559, "bond_Å": {"r²SCAN+rVV10": 1.492, "rev-vdW-DF2": 1.504, "PBEsol": 1.507}, "force_constant_eV_per_Å2": 16.0}, {"assignment": "Si–H stretch of SiH on three Si", "at": "Si5", "modes": 1, "harmonic_per_cm": {"r²SCAN+rVV10": 2141, "rev-vdW-DF2": 2064, "PBEsol": 2078}, "with_anharmonicity_per_cm": 2062, "harmonic_with_D_per_cm": 1540, "bond_Å": {"r²SCAN+rVV10": 1.496, "rev-vdW-DF2": 1.509, "PBEsol": 1.51}, "force_constant_eV_per_Å2": 15.7}, {"assignment": "antisymmetric deformation of SiH₃ on Si", "at": "Si83", "modes": 2, "harmonic_per_cm": {"r²SCAN+rVV10": 943, "rev-vdW-DF2": 911, "PBEsol": 887}, "range_per_cm": [938, 951], "by_field_per_cm": {"normal": 938, "in_plane": 947}, "harmonic_with_D_per_cm": 676}, {"assignment": "scissor of SiH₂ on two Si", "at": "Si84", "modes": 1, "harmonic_per_cm": {"r²SCAN+rVV10": 909, "rev-vdW-DF2": 878, "PBEsol": 855}, "harmonic_with_D_per_cm": 661}, {"assignment": "umbrella of SiH₃ on Si", "at": "Si83", "modes": 1, "harmonic_per_cm": {"r²SCAN+rVV10": 866, "rev-vdW-DF2": 839, "PBEsol": 811}, "harmonic_with_D_per_cm": 640}, {"assignment": "wag of SiH₂ on two Si", "at": "Si84", "share_percent": 76, "modes": 1, "harmonic_per_cm": {"r²SCAN+rVV10": 726, "rev-vdW-DF2": 702, "PBEsol": 675}, "harmonic_with_D_per_cm": 555}, {"assignment": "twist of SiH₂ on two Si", "at": "Si84", "share_percent": 68, "mixed_with": "rock of SiH₃ on Si (19%)", "modes": 1, "harmonic_per_cm": {"r²SCAN+rVV10": 705, "rev-vdW-DF2": 681, "PBEsol": 663}, "harmonic_with_D_per_cm": 514}, {"assignment": "bend of SiH on three Si", "at": "Si5", "modes": 2, "harmonic_per_cm": {"r²SCAN+rVV10": 633, "rev-vdW-DF2": 612, "PBEsol": 594}, "range_per_cm": [626, 639], "harmonic_with_D_per_cm": 482, "normal_intensity_km_per_mol": {"r²SCAN+rVV10": 1.7, "rev-vdW-DF2": 1.6, "PBEsol": 1.1}}, {"assignment": "rock of SiH₃ on Si", "at": "Si83", "share_percent": 62, "modes": 2, "harmonic_per_cm": {"r²SCAN+rVV10": 511, "rev-vdW-DF2": 494, "PBEsol": 480}, "range_per_cm": [506, 519], "by_field_per_cm": {"normal": 506, "in_plane": 513}}, {"assignment": "Si–Si stretch of SiH₂ on two Si", "at": "Si84", "share_percent": 47, "mixed_with": "Si–Si stretch of SiH₃ on Si (36%); motion of the slab's own bonds (16%)", "modes": 1, "harmonic_per_cm": {"r²SCAN+rVV10": 487, "rev-vdW-DF2": 471, "PBEsol": 477}, "harmonic_with_D_per_cm": 466, "normal_intensity_km_per_mol": {"r²SCAN+rVV10": 0.3, "rev-vdW-DF2": 0.2, "PBEsol": 0.0}, "bond_Å": {"r²SCAN+rVV10": 2.361, "rev-vdW-DF2": 2.371, "PBEsol": 2.358}, "force_constant_eV_per_Å2": 7.9}, {"assignment": "Si–Si stretch of SiH₃ on Si", "at": "Si83", "share_percent": 44, "mixed_with": "motion of the slab's own bonds (35%); Si–Si stretch of SiH₂ on two Si (16%)", "coupling_percent": 12, "modes": 1, "harmonic_per_cm": {"r²SCAN+rVV10": 382, "rev-vdW-DF2": 370, "PBEsol": 372}, "harmonic_with_D_per_cm": 339, "normal_intensity_km_per_mol": {"r²SCAN+rVV10": 0.1, "rev-vdW-DF2": 0.1, "PBEsol": 0.1}, "bond_Å": {"r²SCAN+rVV10": 2.341, "rev-vdW-DF2": 2.352, "PBEsol": 2.341}, "force_constant_eV_per_Å2": 9.4}], "strongest_left_out_for_their_coupling": ["rock of SiH₂ on two Si"], "agreement": "rev-vdW-DF2's wavenumbers lie a mean 3.3% below r²SCAN+rVV10's, and it agrees on the order of 21 of 21 pairs of bands 20 to 200 cm⁻¹ apart. PBEsol's wavenumbers lie a mean 4.7% below r²SCAN+rVV10's, and it agrees on the order of 21 of 21 pairs of bands 20 to 200 cm⁻¹ apart.", "positions_Å": "Si2 3.84 1.35 13.68; Si5 5.76 2.71 13.60; Si83 3.13 -1.18 17.05; Si84 4.10 0.61 15.91; H85 5.76 3.58 14.83; H86 3.67 1.83 16.66; H87 5.57 0.48 16.14; H88 3.56 -2.51 16.53; H89 3.62 -1.05 18.45; H90 1.64 -1.11 17.07"}, "difference_spectrum": {"about": "r²SCAN+rVV10's harmonic spectrum of the moving groups alone, after the step less before, for a field along the normal, with Gaussian lines 20 cm⁻¹ wide at half height. These are its largest peaks above 1020 cm⁻¹ that come from the bands given, each as the km/mol of one line of the same height. A band that only shifts makes a loss beside a gain, though one of the two can be too low or too weak to be listed. Gases aren't included. Nor are any groups that were held, whose intensities can change by as much or more, as an adsorbate screens or turns them.", "peaks": [{"per_cm": 2192, "mostly": "Si–H stretch of SiH₃ on Si"}, {"per_cm": 2153, "mostly": "Si–H stretch of SiH₂ on two Si"}]}, "notes": ["No bands were calculated before the step, where the reacting site has only bare atoms."], "run_times": ["r²SCAN+rVV10 relaxation in VASP, after a rough warm-up in PBEsol (90 atoms): 337 s on 32 vCPUs (AMD EPYC).", "r²SCAN+rVV10 force constants and dipole derivatives by finite differences in VASP, after a rough warm-up in PBEsol, 3 runs (90 atoms): 2,764 to 3,215 s each on 32 vCPUs (AMD EPYC).", "r²SCAN+rVV10 forces in two fields along the normal in VASP, after a rough warm-up in PBEsol (90 atoms): 422 s on 32 vCPUs (AMD EPYC).", "rev-vdW-DF2 relaxation in VASP, after a rough warm-up in PBEsol (90 atoms): 517 s on 16 vCPUs (AMD EPYC).", "rev-vdW-DF2 force constants and dipole derivatives by finite differences in VASP, after a rough warm-up in PBEsol, 2 runs (90 atoms): 2,827 to 5,365 s each on 16 vCPUs (AMD EPYC).", "rev-vdW-DF2 forces in two fields along the normal in VASP, after a rough warm-up in PBEsol (90 atoms): 438 s on 16 vCPUs (AMD EPYC).", "PBEsol relaxation in VASP, after a rough warm-up in PBEsol (90 atoms): 330 s on 16 vCPUs (AMD EPYC).", "PBEsol force constants and dipole derivatives by finite differences in VASP, after a rough warm-up in PBEsol, 2 runs (90 atoms): 1,768 to 3,269 s each on 16 vCPUs (AMD EPYC).", "PBEsol Born charges by perturbation theory in VASP, after a rough warm-up in PBEsol (90 atoms): 1,715 s on 16 vCPUs (AMD EPYC).", "PBEsol forces in two fields along the normal in VASP, after a rough warm-up in PBEsol (90 atoms): 320 s on 16 vCPUs (AMD EPYC)."]}